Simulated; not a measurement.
{"formula": "Sc3CuZn2", "space_group": "Cmmm", "property": "relaxed structure and formation energy", "method": {"name": "r²SCAN", "program": "dft", "known_error": "On alloys and other crystals with few anions or none in our tests, it missed measured formation enthalpies by 0.05 eV per atom and volumes by 1.5% on average. Its competing phases and elements may have used any of our builds. Put on one zero, their energies agreed within 0.13 meV per atom in nine of ten, but about one magnetic run in fifty ended in another state."}, "notes": ["A learned potential took the relaxation's first steps, and DFT finished it. No distortion of lower symmetry was looked for, except any that an order of spins or orbitals brings, so the crystal may be unstable against one.", "The hull is built from a list of measured and predicted phases of these elements, in the same method. Most of those were relaxed by a learned potential and then loosely by DFT, which in a few left the potential's cell as it was.", "In our tests the cohesive energies of 22 transition metals missed by 0.4 eV per atom on average, and a compound carries its elements' errors in proportion.", "The states at the Fermi level are averaged over about 0.1 eV.", "A label such as Sc1 counts that element's sites, in the structure's order.", "The formation energy is relative to hcp Sc (ferromagnetic in r²SCAN, unlike the real metal; the moments lower that metal by about 40 meV per Sc atom), fcc Cu and hcp Zn."], "caution": "Some of these results are doubtful; see the notes after them.", "structure": {"cell": {"a": 4.675, "b": 13.994, "c": 3.296}, "sites": [["Sc", "2a", 0, 0, 0], ["Sc", "4i", 0, 0.3382, 0], ["Cu", "2c", 0.5, 0, 0.5], ["Zn", "4j", 0, 0.1704, 0.5]], "relaxed_in": "r²SCAN", "before_relaxation": {"source": "a calculated one from the Alexandria database", "space_group": "Cmmm", "cell": {"a": 4.711, "b": 14.108, "c": 3.314}, "sites": [["Sc", "2a", 0, 0, 0], ["Sc", "4i", 0, 0.3379, 0], ["Cu", "2c", 0.5, 0, 0.5], ["Zn", "4j", 0, 0.1703, 0.5]]}}, "values": {"formation_energy_eV_per_atom": -0.356, "energy_above_hull_meV_per_atom": 5, "cohesive_energy_eV_per_atom": 3.51, "band_gap_eV": 0.0, "states_at_fermi_level_per_eV_per_atom": 0.73, "unenhanced_sommerfeld_coefficient_mJ_per_K2_per_mol_of_atoms": 1.71, "density_g_per_cm3": 5.07, "volume_Å3_per_atom": 17.97, "magnetic_order": "none", "dimensions_of_bonding": 3, "is_polar": false, "nearest_neighbours_Å": {"Sc–Cu": 2.8, "Sc–Zn": 2.86}, "neighbours": {"Sc1": "4 Cu at 2.86 Å, 4 Zn at 2.90 Å and 6 Sc (4 at 3.25 and 2 at 3.30 Å)", "Sc2": "2 Cu at 2.80 Å, 6 Zn (4 at 2.86 and 2 at 2.87 Å) and 6 Sc (2 at 3.25, 2 at 3.30 and 2 at 3.40 Å)", "Cu": "8 Sc (4 at 2.80 and 4 at 2.86 Å), 2 Cu at 3.30 Å and 4 Zn at 3.34 Å", "Zn": "8 Sc (4 at 2.86, 2 at 2.87 and 2 at 2.90 Å), 4 Zn (2 at 3.23 and 2 at 3.30 Å) and 2 Cu at 3.34 Å"}, "lowest_mixture_of_other_formulas": [{"formula": "ScZn", "space_group": "Pm-3m", "share_of_atoms": 0.667, "formation_energy_eV_per_atom": -0.407, "structure_is_from": "the Materials Project"}, {"formula": "ScCu", "space_group": "Pm-3m", "share_of_atoms": 0.333, "formation_energy_eV_per_atom": -0.27, "structure_is_from": "the Materials Project"}], "energy_above_that_mixture_meV_per_atom": 5}, "notes_on_the_results": {"notes": ["Another structure of this formula, one from Alexandria in space group P4/mmm, lies 4 meV per atom below the crystal, which counts as a tie, and has nearly the same volume.", "No lower state came from starting with parallel or opposed spins."]}, "run_times": {"relaxation_and_ground_state": ["The learned potential PET-MAD, first guess at the structure, which DFT may not use (6 atoms): 12 s on 4 vCPUs (AMD EPYC).", "r²SCAN single point, 12 runs: from 8 s (6 atoms, 105 k-points, spin-polarised) to 27 s (12 atoms, 192 k-points, spin-polarised, light settings) on 4 vCPUs (AMD EPYC), summing to 3.4 min.", "r²SCAN relaxation (6 atoms, 336 k-points, 4 steps): 15 s on 4 vCPUs (AMD EPYC).", "r²SCAN single point with band energies (6 atoms, 384 k-points, bands at 318 k-points): 8 s on 16 vCPUs (AMD EPYC).", "Together these used 17 vCPU-minutes."]}}